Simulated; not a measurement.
{"formula": "BaPt2In2", "space_group": "I4/mmm", "property": "Bader charges", "method": {"name": "r²SCAN, with Bader's analysis of the density", "program": "our DFT code", "known_error": "In our tests on over 100 crystals, our DFT code's and VASP's mean charges of an element differed by 0.01 e in the median, and by about 0.3 e at most, in perchlorates, where our DFT code's match a calculation with all the electrons."}, "notes": ["A Bader charge is not an oxidation state: in a salt it's usually smaller, and in an alloy it also counts how the atoms share the space.", "Our own script averages the atoms' charges, and gives any maximum of the density on a bond between two like atoms of a non-metal or metalloid to those atoms.", "Electrons between the atoms, as in an electride, count as an atom's unless the density has a maximum there.", "The values leave out spin–orbit coupling."], "caution": "The crystal's structure or ground state is in some doubt; see the notes after the results.", "values": {"mean_charges_e": {"Ba": 1.36, "Pt": -1.08, "In": 0.39}, "mean_basin_volumes_Å3": {"Ba": 26.7, "Pt": 27.7, "In": 22.1}}, "structure": {"cell": {"a": 4.948, "c": 10.315}, "sites": [["Ba", "2a", 0, 0, 0], ["Pt", "4d", 0, 0.5, 0.25], ["In", "4e", 0, 0, 0.3537]], "relaxed_in": "r²SCAN", "starting_structure": "a calculated one from the Open Quantum Materials Database"}, "ground_state": {"method": "r²SCAN", "program": "our DFT code", "energy_above_hull_meV_per_atom": 71, "magnetic_order": "none"}, "notes_on_the_results": {"notes": ["The remaining notes are on the crystal's structure and ground state.", "Another structure of this formula, one from the Materials Project in space group I4/mmm too but with its atoms arranged differently, lies 70 meV per atom below the crystal."]}, "run_times": {"this_property": ["Our DFT code, r²SCAN single point with Bader charges (5 atoms, 800 k-points): 23 s on 4 vCPUs (Intel Xeon)."]}}